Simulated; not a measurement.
{"property": "core-level binding energies and their shifts (XPS)", "surface": "α-cristobalite SiO₂(101) with 4.9 single silanols per nm²", "species": "What this step leaves on the surface.", "step": "Co-reactant's ligand exchange, on α-cristobalite SiO₂(101) with 4.9 single silanols per nm²: first Hf(NEtMe)₄ binds at O–H and loses NEtMe as HNEtMe; and in this step glycol replaces the grafted group's NEtMe with OCH₂CH₂OH, releasing HNEtMe", "equation": "O–Hf(NEtMe)₃* + glycol → O–Hf(NEtMe)₂(OCH₂CH₂OH)* + HNEtMe", "notation": "A star marks what is bound to the surface. The atoms before a grafted atom count the surface's hydrogens that its ligands have taken, and it may be bonded to more. NEtMe is ethylmethylamido.", "molecules": ["Hf(NEtMe)₄, tetrakis(ethylmethylamido)hafnium (TEMAH)", "glycol, ethylene glycol", "HNEtMe, ethylmethylamine"], "structure_from": "r²SCAN+rVV10 in our DFT code relaxed it, after a search with a learned potential. Nothing here shows that the step occurs, and the product may have lower forms.", "series": ["Core levels after a step on α-cristobalite SiO₂(101) with 4.9 single silanols per nm²: first HfL₄ binds at O–H and loses L as HL; and in this step glycol replaces the grafted group's L with OCH₂CH₂OH, releasing HL, changing the ligand L", "Core levels after a step on α-cristobalite SiO₂(101) with 4.9 single silanols per nm²: first Hf(NEtMe)₄ binds at O–H and loses NEtMe as HNEtMe; and in this step HY replaces the grafted group's NEtMe with Y, releasing HNEtMe, changing the molecule HY"], "slab": "The slab was cut from the bulk crystal, with two sheets of tetrahedra. Its lowest layers are held at the bulk's places, and their cut bonds are capped with H. Its top was annealed with the learned potential PET-MAD-S 1.6, and r²SCAN+rVV10 then chose among several forms. Here its cell has 66 O, 32 Si, 36 H, Hf, 8 C and 2 N in all, on 1.63 nm², which makes 0.61 of the added species per nm².", "definition": "A binding energy is the energy that takes one electron out of that atom's core shell, with the other electrons relaxed and the nuclei held, as in the main line of an X-ray photoelectron spectrum (XPS). It counts from the clean face's vacuum level, with the substrate's own lines held where they are on the clean face, as spectra are aligned in practice. A measured spectrum counts from the sample's Fermi level, and so lies several eV lower, so it's the distances between the lines here, the substrate's included, that compare with one. A shift is this line less the other, so that a positive one is a higher binding energy. Its initial-state part is the change in the depth of the shell's Kohn–Sham level without a hole, and its final-state part is the rest, which is negative where the hole is better screened. Satellites, multiplets and vibrations are left out.", "method": "Plane-wave PAW DFT in VASP 6.6.1, in r²SCAN, HSE06 and PBEsol, all on that one structure, with a cutoff of 450 eV, real-space projectors, Gaussian smearing of 0.05 eV, the Γ point, and the Coulomb kernel cut off across the vacuum. The PAW files are O, Si_GW, H, Hf_sv_GW, C and N_GW. Each energy is the difference of two self-consistent total energies, with and without the hole (ΔSCF). The hole is spherical and has no spin, and the rest of the core is frozen. The runs have no spin. The electron leaves the slab. Our own classical correction turns the thin slab, with a hole in every cell, into a thick solid with one hole. It treats the hole as a charge in a layered dielectric (after Komsa and Pasquarello, Phys. Rev. Lett. 110, 095505, 2013), whose permittivity is the slab's own answer to a field in r²SCAN. With a hole the bands' fillings are held, with few or no empty bands, so VASP's warnings of too few bands and of their order are expected. The energy is minimised until a step gains under 3 meV, or for at most 16 steps (twice, if those still gain over 30), in PBEsol from the ground state's orbitals, and then in each other functional from the last one's. That aims at the state which grows out of the ground state, though where the hole pulls an empty level down, electrons can drift into it. Charges are Bader's, from critic2, and count the hole's own. They're only a rough guide to a shift, since a hole makes its atom's basin swell, and the border between two atoms of one element moves easily. So a species' gain of Bader electrons overstates what the hole draws from the slab, most of all where its atom is bonded to the surface. A bond here is a distance within about 0.4 Å of the sum of two covalent radii.", "scale": "The calculation gives only differences, so each functional is made to match one measured line of each element, which no shift depends on: Hf 4f7/2 at 14.2 eV from the Fermi level in hafnium (as given by the X-Ray Data Booklet), with HSE06 made to match r²SCAN on HfCl4 gas instead; O 1s at 539.9 eV in H2O gas (as given by Ozaki et al., 2016); N 1s at 405.52 eV in NH3 gas (as given by Jana and Herbert, 2023); C 1s at 290.84 eV in CH4 gas (as given by Wang and Chong, 2025); Si 2p3/2 at 107.1 eV in SiH4 gas (our estimate from the 107.3 eV that Ozaki et al., 2016 give for Si 2p, which we take for the doublet's centre). ", "known_errors": "Our lab check was on OH, water and small molecules on oxides, half of them on TiO₂. r²SCAN missed 14 measured shifts between two lines of one element in one sample by 0.30 eV on average, or 11% of their mean size (HSE06 by 0.31 eV and PBEsol by 0.29 eV), and by 1.1 at most, and had the right sign in 14 of the 14 of 0.2 eV or more. It missed 4 distances between lines of unlike elements by 0.34 eV on average, or 0.16% (HSE06 by 0.26 eV and PBEsol by 0.53 eV), and by 0.5 at most. That met our own marks. It had no case like this one, with such a species on this sort of substrate, so these values' errors may be larger. A transition metal's own line in a compound is less sure: r²SCAN missed 6 measured shifts of Ti, Cr, Fe and Co between gases by 0.45 eV on average, or 18% (HSE06 by 0.30 eV). The scale of Hf is set in a metallic crystal, and carries over to other materials less well. On such scales r²SCAN's binding energies of gases were off from measurements by -0.1 to +0.1 eV for Sn, -1.2 to -0.3 eV for Ti, -1.1 to -0.3 eV for Cr, +0.3 to +0.4 eV for Fe and +0.2 to +0.9 eV for Co (at most 0.3%), and no other element was tested. A distance between such a line and another element's has that error too, and shifts between like compounds should be surer. On the molecules by which we chose the PAW files, r²SCAN's shifts differed on average from those of all-electron PySCF, whose whole core relaxes, by 0.04 eV for Hf (2%; 3 molecules; 0.25 eV in the final-state part alone), 0.03 eV for O (2%; 8 molecules; 0.05 eV in the final-state part alone), 0.04 eV for N (1%; 8 molecules; 0.02 eV in the final-state part alone), 0.05 eV for C (1%; 10 molecules; 0.03 eV in the final-state part alone) and 0.18 eV for Si (7%; 6 molecules; 0.11 eV in the final-state part alone). In tests on a few insulators and semiconductors, a line moved by 0.03 eV on average and 0.16 at most with the holes twice as far apart, at the same coverage (21 holes, in PBEsol); by 0.03 eV on average and 0.10 at most with a thicker slab (9 holes, in PBEsol); by 0.01 eV on average and 0.08 at most with a finer k-mesh (15 holes, in PBEsol); by 0.03 eV on average and 0.13 at most with a cutoff of 600 eV and exact projectors (9 holes, in r²SCAN). Between our thin slabs of one compound, the distance of the substrate's own lines from each other varies by up to about 0.4 eV (0.7 in SrTiO₃). No shift of a surface species from a free molecule was checked against measurements, and such a one also has the error of the face's vacuum level. The lines are for this coverage, and include the field of the species in the other cells. In three PBEsol tests outside metals, a quarter of the coverage moved a line by 0.14 to 0.37 eV, or 14 to 27% of the species' change to the vacuum level. A line also depends on its structure: bonds 0.02 Å shorter moved one molecule's Hf 4f by 0.22 eV.", "substrate": {"about": "Its own lines are of a hole on one atom near the clean slab's middle, which is only 4 Å under its outermost atoms, moved by their initial-state shifts to the mean of that element's atoms there.", "binding_energy_eV": {"Si 2p3/2": {"r²SCAN": 108.64, "HSE06": 108.69, "PBEsol": 108.4}, "O 1s": {"r²SCAN": 537.97, "HSE06": 537.95, "PBEsol": 537.94}}, "electronic_permittivity_in_the_slab's_middle_in_r²SCAN": 2.2, "change_of_the_vacuum_level_from_the_clean_face's_in_r²SCAN_eV": -0.71}, "lines": [{"line": "Hf 4f7/2", "atom": "Hf1", "which_is": "Hf in C8H21HfN2O2, bonded to O and 2 N, and to 2 O of the surface", "atoms_like_it_with_itself": 1, "bond_lengths_ang": {"O": [1.94], "N": [2.01, 2.11], "surface O": [2.0, 2.43]}, "height_over_the_clean_face's_outermost_heavy_atom_ang": 1.4, "binding_energy_eV": {"r²SCAN": 21.39, "HSE06": 21.41, "PBEsol": 21.06}, "shifts": [{"from": "free Hf(NEtMe)4's Hf bonded to 4 N", "eV": {"r²SCAN": 1.26, "HSE06": 1.28, "PBEsol": 1.2}, "initial-state_part_in_r²SCAN_eV": 1.54, "final-state_part_in_r²SCAN_eV": -0.28}], "in_r²SCAN": {"bader_charge_without_and_with_the_hole_e": [2.5, 2.56], "species'_gain_of_bader_electrons_with_the_hole": 0.23, "correction_for_the_hole's_images_already_included_eV": 2.25}}, {"line": "O 1s", "atom": "O2", "which_is": "O in C8H21HfN2O2, bonded to C and Hf", "atoms_like_it_with_itself": 1, "bond_lengths_ang": {"C": [1.39], "Hf": [1.94]}, "height_over_the_clean_face's_outermost_heavy_atom_ang": 2.5, "binding_energy_eV": {"r²SCAN": 536.96, "HSE06": 536.93, "PBEsol": 537.07}, "shifts": [{"from": "the substrate's own line", "eV": {"r²SCAN": -1.01, "HSE06": -1.03, "PBEsol": -0.88}, "initial-state_part_in_r²SCAN_eV": -0.49, "final-state_part_in_r²SCAN_eV": -0.52}, {"from": "free glycol's O bonded to H and C (the mean of 2 such atoms, at 538.90 eV in r²SCAN, which lie from 538.63 to 539.17)", "eV": {"r²SCAN": -1.94, "HSE06": -1.98, "PBEsol": -1.9}, "initial-state_part_in_r²SCAN_eV": 0.11, "final-state_part_in_r²SCAN_eV": -2.05}], "in_r²SCAN": {"bader_charge_without_and_with_the_hole_e": [-1.24, -0.71], "species'_gain_of_bader_electrons_with_the_hole": 0.14, "correction_for_the_hole's_images_already_included_eV": 2.28}}, {"line": "N 1s", "atom": "N3", "which_is": "N in C8H21HfN2O2, bonded to 2 C and Hf", "atoms_like_it_with_itself": 2, "bond_lengths_ang": {"C": [1.45, 1.46], "Hf": [2.01]}, "height_over_the_clean_face's_outermost_heavy_atom_ang": 2.6, "binding_energy_eV": {"r²SCAN": 403.0, "HSE06": 403.05, "PBEsol": 403.19}, "shifts": [{"from": "free Hf(NEtMe)4's N bonded to 2 C and Hf", "eV": {"r²SCAN": 0.25, "HSE06": 0.24, "PBEsol": 0.25}, "initial-state_part_in_r²SCAN_eV": 0.71, "final-state_part_in_r²SCAN_eV": -0.46}], "in_r²SCAN": {"bader_charge_without_and_with_the_hole_e": [-1.29, -1.19], "species'_gain_of_bader_electrons_with_the_hole": 0.12, "range_of_the_like_atoms'_initial-state_shifts_from_this_one_eV": [0.0, 0.31], "correction_for_the_hole's_images_already_included_eV": 2.29}}, {"line": "C 1s", "atom": "C4", "which_is": "C in C8H21HfN2O2, bonded to 3 H and N", "atoms_like_it_with_itself": 2, "bond_lengths_ang": {"H": [1.09, 1.1, 1.1], "N": [1.45]}, "height_over_the_clean_face's_outermost_heavy_atom_ang": 3.9, "binding_energy_eV": {"r²SCAN": 290.91, "HSE06": 290.93, "PBEsol": 290.89}, "shifts": [{"from": "free Hf(NEtMe)4's C bonded to 3 H and N (the mean of 4 such atoms, at 290.79 eV in r²SCAN, which lie from 290.73 to 290.92)", "eV": {"r²SCAN": 0.12, "HSE06": 0.11, "PBEsol": 0.13}, "initial-state_part_in_r²SCAN_eV": 0.47, "final-state_part_in_r²SCAN_eV": -0.35}], "in_r²SCAN": {"bader_charge_without_and_with_the_hole_e": [0.41, -0.73], "species'_gain_of_bader_electrons_with_the_hole": 0.09, "correction_for_the_hole's_images_already_included_eV": 2.38}}, {"line": "O 1s", "atom": "O5", "which_is": "O in C8H21HfN2O2, bonded to H and C", "atoms_like_it_with_itself": 1, "bond_lengths_ang": {"H": [0.98], "C": [1.44]}, "hydrogen_bonds": ["accepted from O, 1.76 Å from the H", "accepted from O, 1.74 Å from the H", "donated to O, 1.84 Å from the H"], "height_over_the_clean_face's_outermost_heavy_atom_ang": 1.1, "binding_energy_eV": {"r²SCAN": 539.1, "HSE06": 539.1, "PBEsol": 539.14}, "shifts": [{"from": "the substrate's own line", "eV": {"r²SCAN": 1.13, "HSE06": 1.15, "PBEsol": 1.2}, "initial-state_part_in_r²SCAN_eV": 1.0, "final-state_part_in_r²SCAN_eV": 0.13}, {"from": "free glycol's O bonded to H and C (the mean of 2 such atoms, at 538.90 eV in r²SCAN, which lie from 538.63 to 539.17)", "eV": {"r²SCAN": 0.2, "HSE06": 0.2, "PBEsol": 0.18}, "initial-state_part_in_r²SCAN_eV": 1.59, "final-state_part_in_r²SCAN_eV": -1.39}], "in_r²SCAN": {"bader_charge_without_and_with_the_hole_e": [-1.23, -0.85], "species'_gain_of_bader_electrons_with_the_hole": 0.14, "correction_for_the_hole's_images_already_included_eV": 2.2}}, {"line": "C 1s", "atom": "C6", "which_is": "C in C8H21HfN2O2, bonded to 2 H, N and C", "atoms_like_it_with_itself": 2, "bond_lengths_ang": {"H": [1.1, 1.1], "N": [1.46], "C": [1.52]}, "height_over_the_clean_face's_outermost_heavy_atom_ang": 2.1, "binding_energy_eV": {"r²SCAN": 290.82, "HSE06": 290.86, "PBEsol": 290.83}, "shifts": [{"from": "free Hf(NEtMe)4's C bonded to 2 H, N and C", "eV": {"r²SCAN": 0.0, "HSE06": 0.0, "PBEsol": -0.01}, "initial-state_part_in_r²SCAN_eV": 0.61, "final-state_part_in_r²SCAN_eV": -0.61}], "in_r²SCAN": {"bader_charge_without_and_with_the_hole_e": [0.44, -0.71], "species'_gain_of_bader_electrons_with_the_hole": 0.07, "correction_for_the_hole's_images_already_included_eV": 2.26}}, {"line": "C 1s", "atom": "C7", "which_is": "C in C8H21HfN2O2, bonded to 2 H, O and C", "atoms_like_it_with_itself": 2, "bond_lengths_ang": {"H": [1.1, 1.1], "O": [1.39], "C": [1.51]}, "height_over_the_clean_face's_outermost_heavy_atom_ang": 3.1, "binding_energy_eV": {"r²SCAN": 292.37, "HSE06": 292.42, "PBEsol": 292.34}, "shifts": [{"from": "free glycol's C bonded to 2 H, O and C (the mean of 2 such atoms, at 292.41 eV in r²SCAN, which lie from 292.30 to 292.51)", "eV": {"r²SCAN": -0.04, "HSE06": -0.02, "PBEsol": -0.08}, "initial-state_part_in_r²SCAN_eV": 0.98, "final-state_part_in_r²SCAN_eV": -1.02}], "in_r²SCAN": {"bader_charge_without_and_with_the_hole_e": [0.61, -0.54], "species'_gain_of_bader_electrons_with_the_hole": 0.11, "range_of_the_like_atoms'_initial-state_shifts_from_this_one_eV": [0.0, 0.1], "correction_for_the_hole's_images_already_included_eV": 2.32}}, {"line": "C 1s", "atom": "C8", "which_is": "C in C8H21HfN2O2, bonded to 3 H and C", "atoms_like_it_with_itself": 2, "bond_lengths_ang": {"H": [1.09, 1.09, 1.09], "C": [1.52]}, "height_over_the_clean_face's_outermost_heavy_atom_ang": 1.7, "binding_energy_eV": {"r²SCAN": 289.9, "HSE06": 289.91, "PBEsol": 289.9}, "shifts": [{"from": "free Hf(NEtMe)4's C bonded to 3 H and C", "eV": {"r²SCAN": -0.2, "HSE06": -0.21, "PBEsol": -0.21}, "initial-state_part_in_r²SCAN_eV": 0.41, "final-state_part_in_r²SCAN_eV": -0.61}], "in_r²SCAN": {"bader_charge_without_and_with_the_hole_e": [0.03, -1.06], "species'_gain_of_bader_electrons_with_the_hole": 0.05, "range_of_the_like_atoms'_initial-state_shifts_from_this_one_eV": [0.0, 0.3], "correction_for_the_hole's_images_already_included_eV": 2.24}}, {"line": "O 1s", "atom": "O9", "which_is": "surface O bonded to H and Si, and to Hf of the species", "atoms_like_it_with_itself": 1, "bond_lengths_ang": {"H": [0.99], "Si": [1.64], "species Hf": [2.43]}, "hydrogen_bonds": ["donated to O, 1.74 Å from the H"], "height_over_the_clean_face's_outermost_heavy_atom_ang": 0.1, "binding_energy_eV": {"r²SCAN": 538.67, "HSE06": 538.68, "PBEsol": 538.58}, "shifts": [{"from": "the substrate's own line", "eV": {"r²SCAN": 0.7, "HSE06": 0.73, "PBEsol": 0.64}, "initial-state_part_in_r²SCAN_eV": 0.67, "final-state_part_in_r²SCAN_eV": 0.03}], "in_r²SCAN": {"bader_charge_without_and_with_the_hole_e": [-1.49, -0.88], "correction_for_the_hole's_images_already_included_eV": 2.13}}, {"line": "O 1s", "atom": "O10", "which_is": "surface O bonded to Si, and to Hf of the species", "atoms_like_it_with_itself": 1, "bond_lengths_ang": {"Si": [1.59], "species Hf": [2.0]}, "height_over_the_clean_face's_outermost_heavy_atom_ang": -0.4, "binding_energy_eV": {"r²SCAN": 536.37, "HSE06": 536.36, "PBEsol": 536.4}, "shifts": [{"from": "the substrate's own line", "eV": {"r²SCAN": -1.6, "HSE06": -1.6, "PBEsol": -1.54}, "initial-state_part_in_r²SCAN_eV": -0.92, "final-state_part_in_r²SCAN_eV": -0.68}], "in_r²SCAN": {"bader_charge_without_and_with_the_hole_e": [-1.49, -0.84], "correction_for_the_hole's_images_already_included_eV": 2.12}}], "agreement_of_the_functionals": {"shifts_whose_sign_they_agree_on": 10, "shifts_whose_sign_they_disagree_on": 0, "other_shifts_within_0.1_eV_of_zero_in_one_or_more": 2, "their_mean_span": "0.05 eV, or 8% of the shifts' mean size"}, "clean_face's_top_atoms'_binding_energies_in_r²SCAN_eV": ["O bonded to H and Si, 0.3 Å deep: 538.52", "O bonded to 2 Si, 1.3 Å deep: 538.13", "O bonded to 2 Si, 1.9 Å deep: 538.04", "O bonded to 2 Si, 2.9 Å deep: 537.98"], "structure": {"about": "In Å, with z along the outward normal. The atoms with lines are numbered, and the rest of the species and the slab's nearest atoms follow.", "cell_ang": [[12.857, 0.0, 0.0], [-2.052, 12.692, 0.0], [0.0, 0.0, 24.0]], "atoms": ["Hf1 0.00 0.00 0.00", "O2 1.27 -0.99 1.08", "N3 -1.59 -0.34 1.18", "C4 -1.65 -0.91 2.51", "O5 3.61 -1.88 -0.25", "C6 -2.90 0.09 0.68", "C7 2.47 -1.24 1.76", "C8 -3.82 -1.06 0.29", "O9 2.06 0.09 -1.29", "O10 -0.93 -0.42 -1.72", "C 0.33 2.31 2.81", "C -0.49 2.61 1.57", "N 0.10 2.08 0.32", "C 1.26 2.89 -0.07", "H 1.34 2.74 2.74", "H 0.43 1.23 2.95", "H -0.14 2.73 3.70", "H -1.49 2.19 1.68", "H -0.61 3.70 1.46", "H 1.04 3.96 0.05", "H 1.51 2.74 -1.12", "H 2.16 2.67 0.52", "H -4.06 -1.70 1.14", "H -3.36 -1.67 -0.48", "H -4.77 -0.67 -0.10", "H -2.75 0.73 -0.19", "H -3.39 0.72 1.44", "H -0.66 -1.22 2.83", "H -2.30 -1.79 2.56", "H -2.04 -0.18 3.24", "C 3.28 -2.31 1.08", "H 2.26 -1.57 2.79", "H 3.06 -0.32 1.82", "H 2.71 -3.24 1.02", "H 4.20 -2.48 1.65", "H 4.47 -2.26 -0.52", "H 2.70 -0.54 -0.90", "Si -1.30 -1.03 -3.14", "Si 2.41 0.70 -2.78", "H -1.02 2.68 -0.72", "H 2.66 -2.98 -1.25", "O -6.96 -3.14 -1.28", "O 1.09 1.54 -3.17", "H -6.88 -4.10 -1.20", "O -0.84 0.04 -4.29", "O -0.53 -2.44 -3.35", "O 3.70 1.67 -2.68", "O -1.72 3.16 -1.30", "O 2.65 -0.49 -3.85", "H -3.89 2.86 -1.38", "O -8.00 -1.64 -3.12", "O 2.10 -3.68 -1.62", "O -2.87 -1.37 -3.39", "O -5.40 -1.53 -2.70", "Si -6.68 -2.50 -2.77", "O -0.06 4.78 -2.68", "Si -0.11 1.48 -4.26", "O 2.46 4.97 -3.38", "O -4.82 2.86 -1.68", "Si -4.34 -0.76 -3.65"]}, "run_times": ["the ground state of a slab in VASP, in PBEsol and then r²SCAN and then HSE06, with its answer to a field (145 atoms): 2,492 s on 16 vCPUs (AMD EPYC).", "a core hole of a slab in VASP, in PBEsol and then r²SCAN and then HSE06, 10 runs (145 atoms): 1,014 to 2,257 s each on 16 vCPUs (AMD EPYC, Intel Xeon)."]}